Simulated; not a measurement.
{"formula": "Ba5SrO6", "space_group": "C2/m", "property": "point defect", "of": {"defect": "La on Sr's site"}, "method": {"name": "HSE06 supercell at one k-point, with the atoms held where r²SCAN left them after a search in PBEsol, and corrected for its size", "program": "VASP 6.6.1, with our DFT code for the band gap and the permittivities, and pydefect 0.10.1 for the correction", "known_error": "Twenty donors' levels were 0.13 eV from measured ones on average, but the eight deeper than 0.1 eV were 0.3 off and the worst 1.2."}, "notes": ["Charges from +1 to −1 were calculated, in a supercell of 48 atoms whose images lie 10.3 Å apart. There, at one mean-value k-point, away from Γ, VASP relaxed nine defect structures with PBEsol, and then, with r²SCAN, the best at each charge that the defect held. A relaxation stops, often at its first step in the second functional, once it is predicted to gain under 4 meV more in the first or 8 meV in the second, and that gain is counted. One that runs out of steps may have up to 50 meV left. The size correction (after Kumagai and Oba) uses a static permittivity of 47 to 50 by axis.", "Only the nearest neighbours are listed, so longer bonds may be left out.", "The remaining notes are on the crystal's structure and ground state.", "The gap in r²SCAN is typically 20 to 30% too narrow, by our tests."], "caution": "Some of these results are doubtful; see the notes after them.", "structure": {"cell": {"a": 6.717, "b": 11.636, "c": 6.706, "beta": 109.49}, "sites": [["Ba", "2a", 0, 0, 0], ["Ba", "4g", 0, 0.3355, 0], ["Ba", "4h", 0, 0.1672, 0.5], ["Sr", "2d", 0, 0.5, 0.5], ["O", "4i", 0.2611, 0, 0.7452], ["O", "8j", 0.2415, 0.3398, 0.7439]], "relaxed_in": "r²SCAN", "starting_structure": "a calculated one from the Alexandria database"}, "values": {"host_band_gap_eV": 3.48, "stable_charges": [1, 0], "transition_levels": [{"charges": "+1/0", "above_valence_band_eV": 3.48, "below_conduction_band_eV": 0.0, "kind": "shallow donor"}]}, "ground_state": {"method": "r²SCAN", "program": "our DFT code", "energy_above_hull_meV_per_atom": 13, "magnetic_order": "none"}, "notes_on_the_results": {"notes": ["VASP then ran HSE06 on two of the defect's structures and on the perfect cell, with the atoms held. Those are the states that were stable in r²SCAN or might become so, with any other spin that lay lowest in PBEsol but that neither of the two could hold, and the hybrid hasn't tested any other charge. The valence-band top is the perfect cell's highest level, moved by r²SCAN's step from its k-point to the true top, and the gap of 3.5 eV is HSE06's by our DFT code.", "As the Fermi level rises through the gap, the defect's charge goes from +1 to 0. (+1/0) is shallow: no deeper state of its electron was found, and a hydrogen-like model with a calculated band mass of 0.48 free-electron masses binds it by under 0.01 eV. No negative state was found to be stable in the gap.", "Counting from the valence-band top, the study from r²SCAN's energies, in the same gap, has (+1/0) shallow, under 0.01 eV from the conduction-band bottom by a hydrogen-like model.", "At a charge of +1, it has 6 O at 2.50 Å, where Sr had 6 O at 2.65 Å.", "In HSE06 some of the charge is in a band at a charge of 0, so that state is left out.", "Where La has a partly filled d or f shell, its levels are less sure, since its structures and spins come from semilocal functionals, and a hybrid too can misplace such a shell. At a charge of −1 the extra electrons spread widely from each of the search's usual starting structures that settled in PBEsol, whose conduction band lies too low. So three distorted starting structures were relaxed again at a k-point where that band lies 0.42 eV higher. None gave a settled structure with those electrons localised in the gap. A DX centre isn't ruled out.", "These further numbers aren't settled. A state at a charge of 0 isn't counted, since some of the charge is in a band. If it is counted, then by HSE06's own states, at +1 and 0, (+1/0) lies 0.18 eV inside the conduction band. The energy of so spread an electron depends on the cell. At its one k-point, the perfect crystal's lowest empty level lies 0.42 eV above the conduction-band bottom, and the electron gains up to 0.13 eV by exchange with itself.", "A shallow level's depth isn't the hybrid's own, since the model takes its mass and permittivity from the study in r²SCAN. HSE06 often makes so wide a gap too narrow, by a few tenths of an eV or, in the widest, by over 2 eV, so levels may lie further from one edge or both than is given, and one just inside the true gap may be missed."]}, "run_times": {"this_property": ["Our DFT code, r²SCAN single point (12 atoms, 36 k-points): 8 s on 4 vCPUs (Intel Xeon 6975P-C).", "Our DFT code, HSE06 single point with band energies (12 atoms, 36 k-points, bands at 1 k-point): 40 s on 16 vCPUs (AMD EPYC).", "Our DFT code, r²SCAN single point with band energies (12 atoms, 100 k-points, bands at 4 k-points): 15 s on 4 vCPUs (Intel Xeon Platinum 8124M).", "Our DFT code, r²SCAN DFPT Γ-point phonons, permittivity and Born charges with their ground state (12 atoms, 4×4×4 k-mesh, further k-points of its own for the field's response): 95 s on 4 vCPUs (Intel Xeon 6975P-C).", "pydefect, finite-size charge corrections, 9 runs: 2 s each on 4 vCPUs (AMD EPYC), summing to 18 s.", "Its runs, timed or not, include those on the perfect crystal, and the semilocal search for the defect's structures."]}}